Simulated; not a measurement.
{"formula": "Al4Sb3As", "space_group": "P-43m", "property": "a dopant's or impurity's charge states, levels and formation energy", "of": {"defect": "Te on As's site"}, "series": ["Guests on As's site in Al4Sb3As (P-43m)", "Te on As's site in different crystals"], "results": {"r²SCAN+rVV10": {"method": {"name": "r²SCAN+rVV10 supercell at one k-point, searched from several starting structures in PBEsol, corrected for its size, and set against HSE06's band edges, with the energies of the states that are stable or nearly so from a larger supercell of 96 atoms at four k-points", "program": "VASP 6.6.1 for the supercells and the alignment of the band edges, and our DFT code for the host's permittivities, gap in HSE06 and competing phases, with our own scripts for the search, the relaxations and the size correction", "known_error": "As it's run here, 16 levels of single donors were 0.12 eV from measured ones on average, or 39% of their mean depth. It gave no value for 4 more, which may be the harder ones. The tests of the method as it's run here weren't blind: the calculation, and our rules for which values count, were refined after results on those cases had been seen, though nothing was fitted to them. With earlier builds and no larger supercell, a blind test missed our pass mark on 20 donors, whose depths were 0.15 eV from measured ones on average (75% of the mean depth). Formation energies were checked only for 8 interstitial 3d metals in Si, and were 0.43 eV (16%) from measured ones on average, and mostly too low.", "formation_energies": "They are VASP's, all lowered by 0.04 eV, which is our DFT code's difference from it on single points at a charge of +1, each with its own elements. That is because VASP's PAW files here are lighter."}, "values": {"host_band_gap_in_HSE06_eV": 1.42, "stable_charges": [1, 0], "further_charges_may_be_stable": true, "transition_levels": [{"charges": "+1/0", "rests_on": "a hydrogen-like model with r²SCAN's band mass", "above_valence_band_eV": 1.4, "below_conduction_band_eV": 0.02, "kind": "shallow donor"}], "formation_energy_with_fermi_level_at_valence_band_top_eV": {"+1": -0.77, "0": 0.63}, "formation_energy_with_fermi_level_in_mid_gap_eV": -0.06, "growth_for_these_energies": {"favours_the_defect": "most", "chemical_potentials_from_elements_at_0_K_eV": {"Te": -0.88, "As": -1.22}, "in_equilibrium_with": ["the phases into which the crystal would decompose, in its place", "elemental Al", "solid Al₇Te₁₀ from the Materials Project", "solid AlAs from the Materials Project"]}}, "bader_charges": {"method": "Bader's partition of r²SCAN+rVV10's density in our DFT code, on VASP's structures and spins, in units of e. They are usually much smaller than formal charges.", "by_the_cell's_charge": {"+1": {"guest": -1.42, "atom_that_it_replaces": -2.03, "nearest_neighbours": [{"element": "Al", "count": 4, "mean_charge": 1.88, "in_the_perfect_crystal": 1.91}]}}}, "second_code": {"method": "Our DFT code repeated the stable states in r²SCAN+rVV10 as single points on VASP's structures and spins, with its own PAW files and its own energies of the elements. It then searched each for a lower electronic state, with the spin free and the atoms held. The structures, the band edges, any change in a larger supercell and any hydrogen-like estimate are taken from the first calculation, so those aren't checked.", "formation_energy_from_the_elements_in_mid_gap": {"VASP_eV": 0.31, "dft_eV": 0.27, "difference_as_percent": -12.8}, "search_by_charge": {"+1": "It found no state more than 0.05 eV lower."}}}, "HSE06": {"method": {"name": "HSE06 supercell at one k-point, with the atoms relaxed from where r²SCAN+rVV10 left them after a search in PBEsol, and corrected for its size, with r²SCAN+rVV10's changes of energy in a larger supercell of 96 atoms at four k-points", "program": "Our DFT code, after the semilocal runs in VASP 6.6.1, with our own scripts for the search, the relaxations and the size correction", "known_error": "As it's run here, 19 levels of single donors were 0.10 eV from measured ones on average, or 32% of their mean depth. It gave no value for 1 more, which may be the harder ones. The tests of the method as it's run here weren't blind: the calculation, and our rules for which values count, were refined after results on those cases had been seen, though nothing was fitted to them. With an earlier build of VASP, no larger supercell and the atoms held, a blind test missed our pass mark on 20 donors, whose depths were 0.13 eV from measured ones on average (59% of the mean depth)."}, "values": {"host_band_gap_eV": 1.42, "stable_charges": [1, 0], "further_charges_may_be_stable": true, "transition_levels": [{"charges": "+1/0", "rests_on": "a hydrogen-like model with r²SCAN's band mass", "above_valence_band_eV": 1.4, "below_conduction_band_eV": 0.02, "kind": "shallow donor"}]}}, "DD-RSH-CAM": {"method": {"name": "DD-RSH-CAM supercell at one k-point, with the atoms relaxed from where r²SCAN+rVV10 left them after a search in PBEsol, and corrected for its size, with r²SCAN+rVV10's changes of energy in a larger supercell of 96 atoms at four k-points", "program": "Our DFT code, after the semilocal runs in VASP 6.6.1, with our own scripts for the search, the relaxations and the size correction", "known_error": "As it's run here, 20 levels of single donors were 0.15 eV from measured ones on average, or 50% of their mean depth, and mostly too deep. The tests of the method as it's run here weren't blind: the calculation, and our rules for which values count, were refined after results on those cases had been seen, though nothing was fitted to them. With an earlier build of VASP, no larger supercell and the atoms held, a blind test missed our pass mark on 17 donors, whose depths were 0.19 eV from measured ones on average (79% of the mean depth)."}, "values": {"host_band_gap_eV": 1.47, "stable_charges": [1, 0], "further_charges_may_be_stable": true, "transition_levels": [{"charges": "+1/0", "rests_on": "a hydrogen-like model with r²SCAN's band mass", "above_valence_band_eV": 1.45, "below_conduction_band_eV": 0.02, "kind": "shallow donor"}]}}}, "agreement": "The functionals r²SCAN+rVV10, HSE06 and DD-RSH-CAM agree that this defect can turn positive (a donor level), and that it is stable at a charge of +1 and 0. A level counts here however deep it is, and needn't dope the crystal. Further charges may be stable in each. The one level that can be compared is (+1/0): r²SCAN+rVV10, HSE06 and DD-RSH-CAM make it shallow by the same hydrogen-like model, and differ by under 1% of the gap. These results aren't independent: the hybrids start from r²SCAN+rVV10's structures and spins, or from each other's, and try no other charge, and r²SCAN+rVV10 takes HSE06's band edges.", "formation_energy_from_the_elements_in_mid_gap": {"about": "The guest comes from its element at 0 K, and any atom that it replaces returns to its own, so no compound limits their chemical potentials. The Fermi level is in the middle of HSE06's gap, and each method has its own lowest charge there. The elements have r²SCAN's structures and magnetic orders in each method, but for weak moments and moves worth under 0.05 eV, and any change that r²SCAN found in a larger supercell is added in each. Unless it's noted otherwise, the r²SCAN and rev-vdW-DF2 values are VASP's, shifted by our DFT code's difference from it on single points in r²SCAN. The HSE06 value comes from the same code and supercells as its levels, with no dispersion forces. The rev-vdW-DF2 value comes from single points in VASP on r²SCAN's structures and spins, at each charge within 0.5 eV of the lowest in r²SCAN. HSE06's and rev-vdW-DF2's formation energies haven't been checked against measurements.", "r²SCAN+rVV10": {"program": "VASP, shifted towards our DFT code", "charge": 1, "energy_eV": 0.27}, "HSE06": {"program": "our DFT code", "charge": 1, "energy_eV": 0.27, "by_charge_with_fermi_level_at_valence_band_top_eV": {"+1": -0.44}}, "rev-vdW-DF2": {"program": "VASP, shifted towards our DFT code", "charge": 1, "energy_eV": 0.37}, "agreement": {"on_the_sign": "they agree", "spread_eV": 0.1, "spread_as_percent_of_the_mean_size": 33}}, "explaining_quantities": {"about": "These are for the first supercell, and the charges that came out stable, except those whose energy is only an estimate. Each functional relaxes from the last one's structure, and stops once it's predicted to gain under 8 meV more (16 in r²SCAN, after its first step), so distances may be a few hundredths of an Å off its own minimum, or still the last one's. One k-point can split bonds that should be equal, by as much as 6% for a soft centre in a narrow gap, and so a splitting of that size doesn't show a real distortion. A guest's move off its site may be false too. Orbitals are Kohn–Sham ones at the supercell's one k-point, which misses the band edges, and count from that functional's own valence-band top with no correction for the cell's charge, so they aren't transition levels. The nearest atoms needn't all be bonded.", "host_band_edges_on_r²SCAN+rVV10's_structure_with_the_mean_potentials_aligned": {"r²SCAN+rVV10": {"valence_band_top_eV": 0.0, "conduction_band_bottom_eV": 1.13}, "HSE06": {"valence_band_top_eV": -0.26, "conduction_band_bottom_eV": 1.17}}, "host_static_permittivity_in_r²SCAN_principal_values": [11.3, 11.3, 11.3], "r²SCAN+rVV10": {"moments_and_shares": "within VASP's atomic spheres", "nearest_atoms_of_the_replaced_atom_Å": {"Al": [2.51, 2.51, 2.51, 2.51]}, "by_charge": {"+1": {"no_atom_moved_in_this_functional": true, "nearest_atoms_Å": {"Al": [2.75, 2.75, 2.75, 2.76]}, "guest_off_its_site_Å": 0.0, "largest_move_of_a_host_atom_Å": 0.25, "the_cell's_moment_μB": 0, "highest_filled_orbital": {"eV": -0.58, "percent_on_the_guest": 2}, "lowest_empty_orbital": {"eV": 1.54, "percent_on_the_guest": 4}}}}, "HSE06": {"moments_and_shares": "Hirshfeld's and Voronoi's, in our DFT code", "nearest_atoms_of_the_replaced_atom_Å": {"Al": [2.51, 2.51, 2.51, 2.51]}, "by_charge": {"+1": {"no_atom_moved_in_this_functional": true, "nearest_atoms_Å": {"Al": [2.75, 2.75, 2.76, 2.76]}, "guest_off_its_site_Å": 0.0, "largest_move_of_a_host_atom_Å": 0.25, "the_cell's_moment_μB": 0, "highest_filled_orbital": {"eV": -0.62, "percent_on_the_guest": 1}, "lowest_empty_orbital": {"eV": 1.88, "percent_on_the_guest": 3}}}}, "DD-RSH-CAM": {"moments_and_shares": "Hirshfeld's and Voronoi's, in our DFT code", "nearest_atoms_of_the_replaced_atom_Å": {"Al": [2.51, 2.51, 2.51, 2.51]}, "by_charge": {"+1": {"no_atom_moved_in_this_functional": true, "nearest_atoms_Å": {"Al": [2.75, 2.75, 2.75, 2.76]}, "guest_off_its_site_Å": 0.0, "largest_move_of_a_host_atom_Å": 0.25, "the_cell's_moment_μB": 0, "highest_filled_orbital": {"eV": -0.62, "percent_on_the_guest": 1}, "lowest_empty_orbital": {"eV": 1.92, "percent_on_the_guest": 3}}}}}, "structure": {"host": {"relaxed_in": "r²SCAN+rVV10", "relaxed_by": "our DFT code", "cell": {"a": 6.035}, "sites": [["Al", "4e", 0.2401, 0.2401, 0.2401], ["Sb", "3c", 0, 0.5, 0.5], ["As", "1a", 0, 0, 0]], "starting_structure": "an ordered model of a disordered alloy, made by putting other elements into a structure from the Materials Project or the Crystallography Open Database and relaxing it with the learned potential PET-OMat"}, "defect_in_r²SCAN+rVV10": {"supercell_vectors_Å": [[-6.035, -6.035, 6.035], [-6.035, 6.035, 6.035], [-6.035, 0.0, -12.07]], "the_16_nearest_atoms_from_the_guest_by_charge_Å": {"+1": [["Al", 1.59, -1.59, -1.58], ["Al", -1.59, -1.59, 1.58], ["Al", -1.59, 1.59, -1.59], ["Al", 1.59, 1.59, 1.59], ["Sb", -3.05, 0.03, 3.04], ["Sb", 3.05, 0.03, -3.04], ["Sb", 3.05, -3.05, 0.03], ["Sb", -0.03, -3.05, -3.05], ["Sb", 0.03, -3.05, 3.05], ["Sb", 3.05, -0.03, 3.05], ["Sb", -3.05, -3.04, -0.03], ["Sb", -3.05, -0.03, -3.05], ["Sb", 3.05, 3.05, -0.03], ["Sb", -3.05, 3.05, 0.03], ["Sb", 0.02, 3.05, -3.05], ["Sb", -0.03, 3.05, 3.06]]}}}, "notes": {"on all the methods": ["Charges from +1 to −1 were calculated, in a supercell of 48 atoms whose images lie 10.5 Å apart. There, at one mean-value k-point, away from Γ, VASP relaxed 13 defect structures with PBEsol, and then, with r²SCAN+rVV10, the best at each charge that the defect held. A relaxation stops, often at its first step in the second functional, once it is predicted to gain under 4 meV more in the first or 8 meV in the second (16 after its first step), and that gain is counted. One that runs out of steps may have up to 50 meV left. The size correction (after Kumagai and Oba) uses a static permittivity of 11.3. Of the structures in PBEsol, 4 began from random distortions, at a charge of +1. Where PBEsol left other forms near the best there, the lowest few were relaxed in r²SCAN+rVV10 too. That stage found no clearly lower state that is counted.", "At a charge of −1 the extra electrons spread widely from each of the search's usual starting structures that settled in PBEsol, whose conduction band lies too low. So three distorted starting structures were relaxed again at a k-point where that band lies 0.26 eV higher. None gave a settled structure with those electrons localised in the gap. A DX centre isn't ruled out.", "Only the nearest neighbours are listed, so longer bonds may be left out.", "Every value leaves out spin–orbit coupling, which in r²SCAN+rVV10 narrows the host's gap by 0.18 eV (16%).", "The host was relaxed with its symmetry kept. On a coarser k-mesh that both codes took, VASP's gap with the supercell's PAW files differs from our DFT code's in HSE06 by +0.018 eV (+1.3%), and in DD-RSH-CAM by +0.088 eV (+6.0%). The conduction-band bottom is set by our DFT code's gap, so depths below it from VASP's cells would change by as much against VASP's own.", "DD-RSH-CAM's share of exact exchange comes from the electronic permittivity in r²SCAN, and wasn't made self-consistent. Fitted to the screening in the random-phase approximation on r²SCAN's bands, its inverse range is 1.16 Å⁻¹.", "The search can still miss a lower structure. In 91 settled defects of a random sample, twelve further random starting structures at each charge that they held lowered the least energy at some Fermi level by over 0.1 eV in 11, in r²SCAN's first supercell. The median of those falls was 0.4 eV (17% of the gap), and the largest 1.9 eV. Counting unstable charges too, 27 of 424 states fell by over 0.1 eV. This record's values include no such further random structures.", "To scale any error here, 0.1 eV is 7% of this crystal's gap in HSE06. The tests and other runs of ours that the methods' notes cite mostly used earlier builds of the programs."], "on r²SCAN+rVV10": ["Aligned by the mean electrostatic potential, HSE06's valence-band top lies 0.26 eV below r²SCAN+rVV10's, and its conduction-band bottom 0.04 eV above r²SCAN+rVV10's, whose gap is 1.13 eV with the supercell's settings. Unless it is said below, a deep level stays put while those edges move, so its depth changes by that edge's shift.", "With r²SCAN+rVV10, VASP also relaxed the states that are stable or nearly so in a larger supercell, of 96 atoms whose images lie 14.8 Å apart, and corrected them likewise. That changed their energies by −0.02 eV at +1. In that cell they and the perfect crystal were last relaxed with four k-points in place of one, which by itself changed their energies by up to 0.01 eV. The results include those changes, while the structures are the first cell's. Any other charge takes the change of the nearest one that was repeated. Counting from the valence-band top, the first cell alone gave (+1/0) shallow, about 0.021 eV from the conduction-band bottom by a hydrogen-like model.", "The level (+1/0) is shallow: no deeper state of its electron was found by a search that began in PBEsol, and a hydrogen-like model with a calculated band mass of 0.2 free-electron masses binds it by roughly 0.021 eV.", "At a charge of +1, it has 4 Al at 2.75 Å, where As had 4 Al at 2.51 Å.", "These energies put the crystal 26 meV per atom above its competing phases of other formulas, which is within the functional's error, so it is taken as level with them, which narrows the chemical potentials' range or fixes them.", "With the Fermi level less than 0.77 eV above the valence-band top its energy is below zero, so it would form until it had pushed the Fermi level back.", "The chemical potentials rest on energies at 0 K in r²SCAN+rVV10, by our DFT code, of the elements, the host and any competing phases, each relaxed within its symmetry and searched for lower magnetic states in small cells. Those phases were picked from lists of known and predicted crystals by earlier calculations and learned potentials' estimates, so one may have been missed. Unmeasured cells that seem to be only the host with a little of the guest weren't counted."], "on HSE06": ["Our DFT code then relaxed the perfect cell and two of the defect's structures in HSE06, on the same lattice but without dispersion forces. The perfect cell's atoms moved by up to 0.01 Å, which gained 0.00 eV, and the defect's structures were given the same moves beforehand. The valence-band top and the gap of 1.42 eV are HSE06's by our DFT code for the crystal's own cell, whose atoms were relaxed likewise, but on a k-mesh and with its symmetry kept. That hardly changed the gap.", "At each structure's end our DFT code searched for a lower electronic state, with the net spin free. The atoms were held in that search, so it can miss a state that is lower only once they have moved. For the states that count it found none more than 0.03 eV lower.", "With r²SCAN+rVV10, VASP also relaxed the states that are stable or nearly so in a larger supercell, of 96 atoms whose images lie 14.8 Å apart, and corrected them likewise. That changed their energies by −0.02 eV at +1. In that cell they and the perfect crystal were last relaxed with four k-points in place of one, which by itself changed their energies by up to 0.01 eV. HSE06 wasn't run in that cell, and its energies at those charges are given the same changes. Any other charge takes the change of the nearest one that was repeated.", "As the Fermi level rises through the gap, the defect's charge goes from +1 to 0. (+1/0) is shallow: no deeper state of its electron was found, and a hydrogen-like model with a calculated band mass of 0.2 free-electron masses binds it by roughly 0.021 eV. No negative state was found to be stable in the gap.", "Counting from the valence-band top, the study from r²SCAN+rVV10's energies, in the same gap, has (+1/0) shallow, about 0.021 eV from the conduction-band bottom by a hydrogen-like model.", "At a charge of +1, it has 4 Al at 2.76 Å, where As had 4 Al at 2.52 Å.", "In HSE06 some of the charge is in a band at a charge of 0, so that state is left out.", "The defect's own relaxation in HSE06 gained 0.00 eV at +1.", "These further numbers aren't settled. A state at a charge of 0 isn't counted, since some of the charge is in a band. If it is counted, then by HSE06's own states, at +1 and 0, (+1/0) lies 0.23 eV inside the conduction band. The energy of so spread an electron depends on the cell. At its one k-point, the perfect crystal's lowest empty level lies 0.55 eV above the conduction-band bottom, and the electron gains up to 0.10 eV by exchange with itself.", "A shallow level's depth isn't the hybrid's own, since the model takes the mass and permittivity that the study in r²SCAN used."], "on DD-RSH-CAM": ["Our DFT code then relaxed the perfect cell and two of the defect's structures in DD-RSH-CAM, on the same lattice but without dispersion forces. The perfect cell's atoms hardly moved. The valence-band top and the gap of 1.47 eV are DD-RSH-CAM's by our DFT code for the crystal's own cell, whose atoms were relaxed likewise, but on a k-mesh and with its symmetry kept. That hardly changed the gap. DD-RSH-CAM's share of exact exchange falls from 100% at short range to 10% at long range, which is the inverse of the crystal's electronic permittivity, and is half way between at 0.4 Å.", "At each structure's end our DFT code searched for a lower electronic state, with the net spin free. The atoms were held in that search, so it can miss a state that is lower only once they have moved. For the states that count it found none more than 0.03 eV lower.", "With r²SCAN+rVV10, VASP also relaxed the states that are stable or nearly so in a larger supercell, of 96 atoms whose images lie 14.8 Å apart, and corrected them likewise. That changed their energies by −0.02 eV at +1. In that cell they and the perfect crystal were last relaxed with four k-points in place of one, which by itself changed their energies by up to 0.01 eV. DD-RSH-CAM wasn't run in that cell, and its energies at those charges are given the same changes. Any other charge takes the change of the nearest one that was repeated.", "As the Fermi level rises through the gap, the defect's charge goes from +1 to 0. (+1/0) is shallow: no deeper state of its electron was found, and a hydrogen-like model with a calculated band mass of 0.2 free-electron masses binds it by roughly 0.021 eV. No negative state was found to be stable in the gap.", "Counting from the valence-band top, the study from r²SCAN+rVV10's energies, in HSE06's gap of 1.4 eV, has (+1/0) shallow, about 0.021 eV from the conduction-band bottom by a hydrogen-like model.", "At a charge of +1, it has 4 Al at 2.75 Å, where As had 4 Al at 2.51 Å.", "In DD-RSH-CAM some of the charge is in a band at a charge of 0, so that state is left out.", "The defect's own relaxation in DD-RSH-CAM gained 0.00 eV at +1.", "These further numbers aren't settled. A state at a charge of 0 isn't counted, since some of the charge is in a band. If it is counted, then by DD-RSH-CAM's own states, at +1 and 0, (+1/0) lies 0.16 eV inside the conduction band. The energy of so spread an electron depends on the cell. At its one k-point, the perfect crystal's lowest empty level lies 0.55 eV above the conduction-band bottom, and the electron gains up to 0.17 eV by exchange with itself.", "A shallow level's depth isn't the hybrid's own, since the model takes the mass and permittivity that the study in r²SCAN used."]}, "run_times": ["HSE06 single point, with a search for lower states, in our DFT code (48 atoms): 87 s on 8 vCPUs (AMD EPYC).", "HSE06 relaxation, with a search for lower states, in our DFT code (48 atoms): 15 s on one H200.", "HSE06 band edges of the host in our DFT code (8 atoms): 7 s on 16 vCPUs (AMD EPYC).", "HSE06 relaxation of the host's own cell in our DFT code (8 atoms): 12 s on 8 vCPUs (Intel Xeon).", "HSE06 band edges of the host in our DFT code (8 atoms): 7 s on 8 vCPUs (AMD EPYC).", "HSE06 relaxation, with a search for lower states, in our DFT code, 2 runs (48 atoms): 245 to 376 s each on 8 vCPUs (Intel Xeon).", "DD-RSH-CAM single point, with a search for lower states, in our DFT code (48 atoms): 124 s on 8 vCPUs (AMD EPYC).", "DD-RSH-CAM relaxation, with a search for lower states, in our DFT code, 3 runs (48 atoms): 78 to 407 s each on 8 vCPUs (AMD EPYC, Intel Xeon).", "DD-RSH-CAM band edges of the host in our DFT code (8 atoms): 8 s on 16 vCPUs (AMD EPYC).", "DD-RSH-CAM relaxation of the host's own cell in our DFT code (8 atoms): 22 s on 8 vCPUs (Intel Xeon).", "DD-RSH-CAM band edges of the host in our DFT code (8 atoms): 44 s on 8 vCPUs (Intel Xeon).", "HSE06 single point of a reference in our DFT code, 2 runs (2 to 3 atoms): 22 to 28 s each on 8 vCPUs (AMD EPYC).", "r²SCAN+rVV10 single point, with a search for lower states, in our DFT code, 2 runs (48 atoms): 51 to 94 s each on 8 vCPUs (Intel Xeon).", "r²SCAN+rVV10 single point of a reference in our DFT code, 2 runs (2 to 3 atoms): 8 to 12 s each on 8 vCPUs (AMD EPYC, Intel Xeon)."]}